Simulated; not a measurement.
{"formula": "CaCo2In5", "space_group": "Immm", "property": "magnetic moments under pressure", "method": {"name": "r²SCAN, from cells of slightly less and more volume with the shape and atoms relaxed, at 0 K", "program": "dft", "known_error": "In our tests of r²SCAN on three strongly magnetic metals, the net moment's fall with pressure was within 12% of the measured one in two of them, but three times too small in YFe₂, and in 29 crystals whose d ln m/d ln V was 1 or more, another meta-GGA found no magnetic order in half, and typically differed by a factor of two in the rest."}, "notes": ["The remaining notes are on the crystal's structure and ground state.", "r²SCAN puts the magnetic metals Cr, Fe and Co too low in energy beside many of their compounds, so one that has been made can seem unstable, most of all where that element is among its competing phases.", "r²SCAN can give a metal moments that are too large, or that the real one lacks, and can choose the wrong order."], "caution": "Some of these results are doubtful; see the notes after them.", "values": {"hydrostatic_bulk_modulus_GPa": 56.9}, "structure": {"cell": {"a": 4.24, "b": 7.534, "c": 10.939}, "sites": [["Ca", "2a", 0, 0, 0], ["Co", "4j", 0.5, 0, 0.2707], ["In", "2d", 0.5, 0, 0.5], ["In", "8l", 0, 0.2042, 0.3463]], "relaxed_in": "r²SCAN", "starting_structure": "a guess, made by putting other elements into a known structure and scaling its cell"}, "ground_state": {"method": "r²SCAN", "program": "dft", "energy_above_hull_meV_per_atom": 178, "magnetic_order": "antiferromagnetic"}, "notes_on_the_results": {"notes": ["With 2% less and more volume (steps of 0.02 in ln V), and the shape and atoms relaxed, in the same magnetic order, the pressure changes by +1.17 and −1.11 GPa, which is a bulk modulus of 56.9 GPa. Each 1% of volume changes a by 0.46%, b by 0.23% and c by 0.32%.", "The integral of the spin density's size, which is 0.36 μB per atom, changes by −6.57% when squeezed and by +4.95% when stretched, so d ln m/d ln V is 2.88.", "A small strain leads to a lower energy, so the structure may be unstable, and these results are for it with its symmetry kept."]}, "run_times": {"this_property": ["r²SCAN relaxation in a fixed cell, 9 runs (16 atoms, 288 k-points, spin-polarised): from 47 s (2 steps) to 2.2 min (3 steps) on 16 vCPUs, summing to 12 min."]}}